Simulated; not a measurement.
{"formula": "BaAs2", "space_group": "Pc", "property": "relaxed structure and formation energy", "method": {"name": "r²SCAN+rVV10", "program": "dft", "known_error": "On compounds with a large volume per atom in our tests, it missed measured formation enthalpies by 0.06 eV per atom and volumes by 1.7% on average. Its competing phases and elements may have used any of our builds. Put on one zero, their energies agreed within 0.13 meV per atom in nine of ten, but about one magnetic run in fifty ended in another state."}, "notes": ["A learned potential took the relaxation's first steps, and DFT finished it. No distortion of lower symmetry was looked for, except any that an order of spins or orbitals brings, so the crystal may be unstable against one.", "The hull is built from a list of measured and predicted phases of these elements, in the same method. Most of those were relaxed by a learned potential and then loosely by DFT, which in a few left the potential's cell as it was.", "A label such as Ba1 counts that element's sites, in the structure's order.", "The formation energy is relative to bcc Ba and grey As."], "caution": "Some of these results are doubtful; see the notes after them.", "values": {"formation_energy_eV_per_atom": -0.992, "energy_above_hull_meV_per_atom": 0, "cohesive_energy_eV_per_atom": 3.77, "band_gap_eV": 0.52, "gap_is_direct": false, "least_direct_gap_eV": 0.56, "density_g_per_cm3": 5.4, "volume_Å3_per_atom": 29.43, "magnetic_order": "none", "dimensions_of_bonding": 3, "is_polar": true, "nearest_neighbours_Å": {"As–As": 2.42, "Ba–As": 3.25}, "neighbours": {"Ba1": "11 As at 3.32 to 3.95 Å [1 more As at 4.34 Å]", "Ba2": "9 As at 3.28 to 3.75 Å", "Ba3": "10 As at 3.25 to 3.76 Å [1 more As at 3.93 Å]", "As1 and As6": "2 As at 2.42 to 2.53 Å (108 to 120° apart) and 6 Ba at 3.25 to 3.93 Å", "As2, As3 and As4": "2 As at 2.43 to 2.48 Å (103 to 111° apart) and 4 Ba at 3.28 to 3.64 Å", "As5": "2 As at 2.42 and 2.53 Å (108° apart) and 5 Ba at 3.32 to 3.73 Å"}, "lowest_mixture_of_other_formulas": [{"formula": "BaAs3", "space_group": "C2/m", "share_of_atoms": 0.533, "formation_energy_eV_per_atom": -0.795, "structure_is_from": "the Materials Project"}, {"formula": "Ba3As4", "space_group": "Fdd2", "share_of_atoms": 0.467, "formation_energy_eV_per_atom": -1.213, "structure_is_by_analogy": true}], "energy_above_that_mixture_meV_per_atom": -3}, "measured": ["Measured at an unlisted temperature: a = 6.550 Å, b = 12.532 Å, c = 8.038 Å and β = 127.75° (Emmerling et al., Zeitschrift für anorganische und allgemeine Chemie 630, 2490, 2004; COD 1536732). The relaxed volume is 1.5% larger. In the measured cell, the relaxed fractional coordinates put every atom within 0.09 Å of its measured place.", "Measured: volume 28.99 Å³/atom (diffraction)."], "structure": {"cell": {"a": 6.58, "b": 12.606, "c": 8.099, "beta": 127.96}, "sites": [["Ba", "2a", 0, 0.0771, 0], ["Ba", "2a", 0.2791, 0.2741, 0.5697], ["Ba", "2a", 0.5516, 0.4163, 0.2027], ["As", "2a", 0.1051, 0.4885, 0.2394], ["As", "2a", 0.4305, 0.0777, 0.9055], ["As", "2a", 0.5727, 0.1083, 0.4622], ["As", "2a", 0.7189, 0.155, 0.2526], ["As", "2a", 0.8529, 0.3439, 1.0026], ["As", "2a", 0.898, 0.3467, 0.7138]], "relaxed_in": "r²SCAN+rVV10", "before_relaxation": {"source": "a measured one from the Crystallography Open Database", "space_group": "Pc", "cell": {"a": 6.55, "b": 12.532, "c": 8.038, "beta": 127.75}, "sites": [["Ba", "2a", 0, 0.0785, 0], ["Ba", "2a", 0.278, 0.2716, 0.5723], ["Ba", "2a", 0.5491, 0.4157, 0.2005], ["As", "2a", 0.106, 0.4828, 0.246], ["As", "2a", 0.4307, 0.0746, 0.9067], ["As", "2a", 0.5779, 0.1112, 0.4649], ["As", "2a", 0.719, 0.1551, 0.2499], ["As", "2a", 0.8481, 0.3433, 0.996], ["As", "2a", 0.9018, 0.3502, 0.7134]]}}, "notes_on_the_results": {"notes": ["With a gap as narrow as this crystal's, r²SCAN+rVV10 can put the wrong valley lowest, as it does in Ge.", "Through its 11 As, Ba1 shares faces with 6 Ba, edges with 7 Ba, and corners with 6 Ba. Through its 9 As, Ba2 shares faces with 5 Ba, edges with 5 Ba, and corners with 9 Ba. Through its 10 As, Ba3 shares faces with 7 Ba, edges with 8 Ba, and corners with 5 Ba.", "Another structure of this formula, one built by analogy with a form of BaP₂, in space group P2_1/c, lies 4 meV per atom above the crystal, which counts as a tie, and its volume is about 2% larger.", "No moments survive from a start with parallel spins.", "The band gap is indirect, from a point near k = (0.38, 0, −0.12) to Γ. The least direct gap lies at Γ. Here k is in the reciprocal axes of the conventional cell.", "At its size, the gap in r²SCAN+rVV10 is typically 20 to 40% too narrow, by our tests, and can be under half the real one."]}, "run_times": {"relaxation_and_ground_state": ["r²SCAN+rVV10 single point (18 atoms, 18 k-points, spin-polarised): 11 s on 16 vCPUs (AMD EPYC).", "r²SCAN+rVV10 single point (18 atoms, 80 k-points): 46 s on 4 vCPUs (AMD EPYC 9R45).", "r²SCAN+rVV10 relaxation (18 atoms, 40 k-points, 7 steps): 1.9 min on 4 vCPUs (Intel Xeon 6975P-C).", "r²SCAN+rVV10 single point with band energies (18 atoms, 48 k-points, bands at 108 k-points): 4 s on one H100 GPU.", "r²SCAN+rVV10 single point with band energies (18 atoms, 48 k-points, bands at 21 k-points): 67 s on 4 vCPUs (Intel Xeon Platinum 8488C).", "Together these used 18 vCPU-minutes and 4 s of an H100."]}}